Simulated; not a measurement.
{"material": "ScIr on 6H-SiC(0001)", "family": "contacts to silicon carbide", "design": {"semiconductor": "6H-SiC", "face": "(0001)", "contact": "ScIr"}, "name": "ScIr on 6H-SiC(0001)", "semiconductor": "6H-SiC", "semiconductor_face": "(0001)", "contact": "ScIr", "contact_structure": "relaxed from COD 1537629", "contact_space_group": "Pm-3m", "spin": "none, so any magnetic order is left out", "terminating_element": null, "segregated_element": null, "method": "Periodic cells of alternating semiconductor and contact, each with two interfaces and its own orientation of the contact, which takes the strain. The learned potential PET-MAD chose each cell's endings and arrangement. Our DFT code then relaxed all but the semiconductor's middle in r²SCAN (PAW, 480 eV). A barrier joins r²SCAN's Fermi level to the bulk's HSE06 band edges through the electrostatic potential in that middle, with spin–orbit coupling in the valence edge. It is the named face's, and the interface energy is the mean of that face's and the opposite one's. The interface energy is against the bulk semiconductor and the strained contact, whose strain energy is the learned potential's, at the chemical potentials given, which are in the middle of any range that is left free, and against the pure element for any added atoms. That with no reservoir has each cell at the potentials that favour it least, of those that the two crystals allow. A relaxation has settled once its forces are under 0.12 eV/Å and the next step promises under 0.03 eV, or once they are under 0.35 eV/Å and two steps have gained under 0.03 eV.", "check_against_measurements": {"summary": "This method failed its comparison with measurements on such contacts. Against 8 published barriers of cleanly laid or reacted contacts on bare 6H-SiC, it was 0.39 eV off (root mean square), and 0.18 eV too high on average. Seven more, on oxygen-covered 3C-SiC, were 0.71 eV too low. Over all 15, the difference between two contacts was 0.51 eV off, which is worse than the 0.41 eV of predicting none, and had the right sign in only 12 of 23 pairs that differ by 0.2 eV or more. Most compounds, and interface energies, are unchecked. The calculated gaps are 0.11 to 0.14 eV under the measured ones in Hara's thesis (Kyoto University). So these values are this method's, and aren't known to be a real contact's.", "properties": {}}, "notes": ["on this polar face the barrier is rough, as the potential's slope in the semiconductor's middle is followed in a straight line to the face", "every interface is clean and at 0 K; the search lets the outer 3 to 4 Å of each crystal mix, which for a reactive metal can take up most or all of the contact, as that may be only 11 Å thick", "the search is short and can miss the lowest arrangement, and the barriers have no image lowering or band bending", "the k-mesh is shifted to leave out the zone's centre, so states at a band's very edge aren't sampled; a negative barrier means that the Fermi level lies in the band, and its size is rough", "VASP supplied the band edges' small steps from the k-mesh to the true extrema, and the spin–orbit shift", "the search could add or remove outer atoms, so the element that meets the contact needn't be the one that usually ends this face"], "electron_barrier_eV": 0.86, "hole_barrier_eV": 2.05, "hse06_band_gap_eV": 2.91, "interface_energy_J_per_m2": 1.82, "interface_energy_with_no_reservoir_J_per_m2": 2.31, "values_are": "means over the cells", "cells_without_a_result": 0, "barrier_standard_error_eV": 0.14, "barrier_standard_error_is": "from the 0.27 eV by which such a contact's cells usually scatter", "chemical_potentials_against_the_elements_eV": {"Si": -0.36, "C": -0.36, "Sc": -1.14, "Ir": -1.14}, "cells": [{"contact_face": "(110)", "contact_strains_percent": [4.8, -6.1], "area_angstrom2": 57.4, "formula": "C56Ir23Sc24Si63", "electron_barrier_eV": 1.15, "hole_barrier_eV": 1.76, "interface_energy_J_per_m2": 1.61, "rough_electron_barrier_at_the_opposite_face_eV": 1.36, "k_mesh": [6, 4, 1], "largest_force_eV_per_angstrom": 0.116, "relaxation_settled": true, "thickest_mixed_layer_angstrom": 0.8, "contact_atoms": 47, "contact_atoms_over_3.6_angstrom_from_the_semiconductors": 28, "structure_from_the_learned_potential": {"lattice_angstrom": [[0.0, 5.329, 0.0], [-10.768, -2.664, 0.0], [-2.292, -2.658, 35.899]], "species": ["Sc", "Ir", "Ir", "Sc", "Ir", "Ir", "Sc", "Sc", "Sc", "Sc", "Sc", "Ir", "Ir", "Ir", "Ir", "Sc", "Si", "Si", "Si", "Si", "Si", "Si", "C", "C", "C", "C", "C", "C", "C", "Si", "Si", "Si", "Si", "Si", "Si", "Si", "C", "C", "C", "C", "C", "C", "C", "Si", "Si", "Si", "Si", "Si", "Si", "Si", "C", "C", "C", "C", "C", "C", "C", "Si", "Si", "Si", "Si", "Si", "Si", "Si", "C", "C", "C", "C", "C", "C", "C", "Si", "Si", "Si", "Si", "Si", "Si", "Si", "C", "C", "C", "C", "C", "C", "C", "Si", "Si", "Si", "Si", "Si", "Si", "Si", "C", "C", "C", "C", "C", "C", "C", "Si", "Si", "Si", "Si", "Si", "Si", "Si", "C", "C", "C", "C", "C", "C", "C", "Si", "Si", "Si", "Si", "Si", "Si", "Si", "C", "C", "C", "C", "C", "C", "C", "Si", "Si", "Si", "Si", "Si", "Si", "Si", "Ir", "Sc", "Sc", "Ir", "Sc", "Sc", "Ir", "Si", "Ir", "Ir", "Sc", "Ir", "Ir", "Sc", "Sc", "Sc", "Ir", "Ir", "Ir", "Ir", "Sc", "Sc", "Sc", "Sc", "Ir", "Ir", "Ir", "Ir", "Sc", "Sc", "Sc", "Sc"], "cartesian_positions_angstrom": [[-5.072, 2.163, -14.118], [-10.47, 0.834, -14.138], [-7.856, 2.882, -14.117], [-2.501, 4.359, -14.018], [-2.386, 1.687, -13.901], [-5.211, -0.525, -13.923], [-10.505, -1.901, -13.801], [-7.842, 0.271, -13.748], [-0.93, 3.049, -11.931], [-6.554, 3.183, -11.886], [-3.993, 0.668, -11.757], [-3.692, 3.333, -11.604], [-9.228, -0.917, -11.5], [-1.194, 0.44, -11.208], [-6.671, 0.451, -11.112], [-9.194, 1.765, -10.376], [-5.053, -1.08, -9.823], [-2.618, 1.997, -9.823], [-0.025, 1.887, -9.706], [-7.706, -1.081, -9.673], [-1.438, 4.165, -9.619], [-6.282, 2.054, -9.57], [-9.228, 1.773, -7.942], [-4.65, -0.886, -7.944], [-3.046, 1.788, -7.939], [-10.757, -0.897, -7.839], [-7.712, -0.894, -7.819], [-1.538, 4.418, -7.804], [-6.156, 1.791, -7.77], [-3.095, 0.005, -7.303], [-10.724, 2.641, -7.251], [-9.234, 0.048, -7.247], [-4.594, 2.675, -7.255], [-7.751, 2.65, -7.21], [-6.166, -0.003, -7.223], [-1.529, 2.643, -7.188], [-9.233, 0.004, -5.345], [-6.153, -0.006, -5.342], [-7.701, 2.662, -5.325], [-3.089, 0.005, -5.387], [-4.6, 2.67, -5.36], [0.002, -0.002, -5.348], [-1.538, 2.655, -5.324], [0.007, 1.771, -4.713], [-7.698, -0.889, -4.714], [-9.235, 1.774, -4.709], [-4.612, -0.887, -4.722], [-6.152, 1.779, -4.722], [-1.542, 4.446, -4.727], [-3.078, 1.772, -4.717], [0.0, 1.776, -2.831], [-7.692, -0.888, -2.831], [-9.23, 1.776, -2.831], [-4.615, -0.888, -2.831], [-6.153, 1.776, -2.831], [-1.538, 4.441, -2.831], [-3.077, 1.776, -2.831], [-1.538, 0.888, -2.204], [-9.23, -1.776, -2.204], [0.0, 3.553, -2.204], [-6.153, 3.553, -2.204], [-7.692, 0.888, -2.204], [-3.077, 3.553, -2.204], [-4.615, 0.888, -2.204], [-1.538, 0.888, -0.317], [-9.23, -1.776, -0.317], [0.0, 3.553, -0.317], [-6.153, 3.553, -0.317], [-7.692, 0.888, -0.317], [-3.077, 3.553, -0.317], [-4.615, 0.888, -0.317], [-9.23, 0.0, 0.314], [-6.153, 0.0, 0.314], [-7.692, 2.664, 0.314], [-3.077, 0.0, 0.314], [-4.615, 2.664, 0.314], [0.0, 0.0, 0.314], [-1.538, 2.664, 0.314], [-9.23, 0.0, 2.206], [-6.153, 0.0, 2.206], [-7.692, 2.664, 2.206], [-3.077, 0.0, 2.206], [-4.615, 2.664, 2.206], [0.0, 0.0, 2.206], [-1.538, 2.664, 2.206], [-1.538, 0.888, 2.831], [-9.23, -1.776, 2.831], [0.0, 3.553, 2.831], [-6.153, 3.553, 2.831], [-7.692, 0.888, 2.831], [-3.077, 3.553, 2.831], [-4.615, 0.888, 2.831], [-1.546, 0.884, 4.72], [-9.236, -1.766, 4.712], [0.0, 3.556, 4.724], [-6.149, 3.546, 4.713], [-7.69, 0.892, 4.725], [-3.071, 3.553, 4.727], [-4.614, 0.888, 4.734], [-0.019, 1.775, 5.338], [-7.684, -0.896, 5.327], [-9.23, 1.796, 5.336], [-4.615, -0.897, 5.348], [-6.152, 1.777, 5.361], [-1.533, 4.441, 5.36], [-3.073, 1.781, 5.36], [-7.684, -0.904, 7.206], [-4.619, -0.91, 7.234], [-9.231, 1.809, 7.226], [-0.029, 1.782, 7.229], [-3.062, 1.784, 7.261], [-1.528, 4.451, 7.267], [-6.15, 1.771, 7.268], [-9.234, 0.005, 7.73], [-3.096, -0.006, 7.848], [-6.152, -0.023, 7.86], [-7.688, 2.667, 7.885], [-10.764, -2.639, 7.897], [-4.6, 2.649, 7.905], [-1.538, 2.69, 7.922], [-9.241, 0.002, 9.534], [-3.138, -0.025, 9.7], [-6.171, -0.055, 9.749], [-4.578, 2.61, 9.829], [-10.743, -2.608, 9.862], [-7.702, 2.66, 9.861], [-1.52, 2.732, 9.9], [-7.78, -0.808, 10.344], [-6.129, 1.702, 10.374], [-9.239, 1.649, 10.371], [-1.598, 4.62, 10.442], [-3.009, 1.674, 10.454], [-10.668, -0.768, 10.456], [-4.641, -0.943, 10.524], [-9.148, 0.084, 12.345], [-7.563, 2.625, 12.479], [-10.446, -2.552, 12.674], [-2.238, 0.563, 12.724], [-1.875, 3.17, 12.742], [-4.691, 1.68, 12.774], [-4.782, -1.041, 12.91], [-6.913, -0.061, 13.082], [-8.763, -1.618, 14.878], [-0.77, 4.41, 15.008], [-8.808, 1.088, 14.952], [-3.358, 2.52, 15.063], [-6.028, 0.65, 15.154], [-3.371, -0.151, 15.103], [-0.675, 1.757, 15.053], [-6.082, 3.283, 15.148], [-4.73, -1.077, 17.387], [-2.021, 0.887, 17.347], [-7.432, 2.201, 17.338], [-10.132, 0.166, 17.29], [-4.686, 1.587, 17.406], [-2.027, 3.541, 17.368], [-7.472, -0.453, 17.35], [-10.099, -2.506, 17.303], [-3.372, 2.575, 19.666], [-0.698, 4.53, 19.607], [-6.082, 0.571, 19.63], [-8.796, -1.466, 19.617], [-3.374, -0.122, 19.665], [-0.679, 1.859, 19.608], [-6.094, 3.225, 19.601], [-8.81, 1.233, 19.632]]}, "structure_relaxed_in_r2scan": {"lattice_angstrom": [[0.0, 5.329, 0.0], [-10.768, -2.664, 0.0], [-2.281, -2.687, 35.88]], "species": ["Sc", "Ir", "Ir", "Sc", "Ir", "Ir", "Sc", "Sc", "Sc", "Sc", "Sc", "Ir", "Ir", "Ir", "Ir", "Sc", "Si", "Si", "Si", "Si", "Si", "Si", "C", "C", "C", "C", "C", "C", "C", "Si", "Si", "Si", "Si", "Si", "Si", "Si", "C", "C", "C", "C", "C", "C", "C", "Si", "Si", "Si", "Si", "Si", "Si", "Si", "C", "C", "C", "C", "C", "C", "C", "Si", "Si", "Si", "Si", "Si", "Si", "Si", "C", "C", "C", "C", "C", "C", "C", "Si", "Si", "Si", "Si", "Si", "Si", "Si", "C", "C", "C", "C", "C", "C", "C", "Si", "Si", "Si", "Si", "Si", "Si", "Si", "C", "C", "C", "C", "C", "C", "C", "Si", "Si", "Si", "Si", "Si", "Si", "Si", "C", "C", "C", "C", "C", "C", "C", "Si", "Si", "Si", "Si", "Si", "Si", "Si", "C", "C", "C", "C", "C", "C", "C", "Si", "Si", "Si", "Si", "Si", "Si", "Si", "Ir", "Sc", "Sc", "Ir", "Sc", "Sc", "Ir", "Si", "Ir", "Ir", "Sc", "Ir", "Ir", "Sc", "Sc", "Sc", "Ir", "Ir", "Ir", "Ir", "Sc", "Sc", "Sc", "Sc", "Ir", "Ir", "Ir", "Ir", "Sc", "Sc", "Sc", "Sc"], "cartesian_positions_angstrom": [[-5.067, 2.188, -14.081], [-10.479, 0.857, -14.136], [-7.866, 2.904, -14.085], [-2.499, 4.36, -14.001], [-2.378, 1.689, -13.886], [-5.193, -0.497, -13.904], [-10.514, -1.881, -13.77], [-7.827, 0.298, -13.704], [-0.899, 3.055, -11.946], [-6.55, 3.174, -11.876], [-3.986, 0.674, -11.737], [-3.657, 3.34, -11.618], [-9.224, -0.915, -11.479], [-1.178, 0.462, -11.2], [-6.644, 0.406, -11.108], [-9.178, 1.783, -10.366], [-5.038, -1.118, -9.833], [-2.603, 1.997, -9.827], [-0.022, 1.902, -9.703], [-7.71, -1.077, -9.67], [-1.441, 4.17, -9.634], [-6.294, 2.033, -9.576], [-9.233, 1.774, -7.924], [-4.656, -0.891, -7.947], [-3.046, 1.792, -7.942], [-10.763, -0.89, -7.839], [-7.716, -0.898, -7.819], [-1.546, 4.418, -7.815], [-6.16, 1.787, -7.769], [-3.1, 0.006, -7.314], [-10.732, 2.646, -7.262], [-9.237, 0.042, -7.248], [-4.597, 2.674, -7.259], [-7.748, 2.647, -7.209], [-6.17, -0.007, -7.234], [-1.534, 2.648, -7.19], [-9.233, 0.002, -5.341], [-6.153, -0.008, -5.342], [-7.701, 2.661, -5.32], [-3.089, 0.005, -5.386], [-4.6, 2.667, -5.356], [-0.001, -0.002, -5.349], [-1.538, 2.656, -5.32], [0.006, 1.77, -4.717], [-7.698, -0.89, -4.718], [-9.237, 1.773, -4.714], [-4.612, -0.888, -4.726], [-6.153, 1.777, -4.726], [-1.543, 4.446, -4.732], [-3.079, 1.771, -4.72], [0.0, 1.776, -2.831], [-7.692, -0.888, -2.831], [-9.23, 1.776, -2.831], [-4.615, -0.888, -2.831], [-6.153, 1.776, -2.831], [-1.538, 4.441, -2.831], [-3.077, 1.776, -2.831], [-1.538, 0.888, -2.204], [-9.23, -1.776, -2.204], [0.0, 3.553, -2.204], [-6.153, 3.553, -2.204], [-7.692, 0.888, -2.204], [-3.077, 3.553, -2.204], [-4.615, 0.888, -2.204], [-1.538, 0.888, -0.317], [-9.23, -1.776, -0.317], [0.0, 3.553, -0.317], [-6.153, 3.553, -0.317], [-7.692, 0.888, -0.317], [-3.077, 3.553, -0.317], [-4.615, 0.888, -0.317], [-9.23, 0.0, 0.314], [-6.153, 0.0, 0.314], [-7.692, 2.664, 0.314], [-3.077, 0.0, 0.314], [-4.615, 2.664, 0.314], [0.0, 0.0, 0.314], [-1.538, 2.664, 0.314], [-9.23, 0.0, 2.206], [-6.153, 0.0, 2.206], [-7.692, 2.664, 2.206], [-3.077, 0.0, 2.206], [-4.615, 2.664, 2.206], [0.0, 0.0, 2.206], [-1.538, 2.664, 2.206], [-1.538, 0.888, 2.831], [-9.23, -1.776, 2.831], [0.0, 3.553, 2.831], [-6.153, 3.553, 2.831], [-7.692, 0.888, 2.831], [-3.077, 3.553, 2.831], [-4.615, 0.888, 2.831], [-1.548, 0.886, 4.714], [-9.237, -1.764, 4.709], [-0.001, 3.558, 4.721], [-6.15, 3.547, 4.709], [-7.693, 0.892, 4.722], [-3.074, 3.555, 4.724], [-4.616, 0.889, 4.731], [-0.022, 1.777, 5.336], [-7.683, -0.895, 5.326], [-9.231, 1.799, 5.334], [-4.619, -0.894, 5.35], [-6.155, 1.778, 5.36], [-1.536, 4.444, 5.359], [-3.074, 1.783, 5.358], [-7.684, -0.9, 7.199], [-4.627, -0.903, 7.233], [-9.234, 1.814, 7.216], [-0.033, 1.784, 7.219], [-3.067, 1.784, 7.251], [-1.534, 4.454, 7.26], [-6.158, 1.775, 7.262], [-9.237, 0.01, 7.719], [-3.101, -0.003, 7.856], [-6.16, -0.016, 7.878], [-7.693, 2.674, 7.892], [-10.768, -2.636, 7.896], [-4.604, 2.651, 7.897], [-1.543, 2.692, 7.922], [-9.246, 0.012, 9.51], [-3.142, -0.017, 9.706], [-6.185, -0.046, 9.764], [-4.581, 2.622, 9.802], [-10.754, -2.605, 9.845], [-7.709, 2.676, 9.864], [-1.52, 2.73, 9.893], [-7.81, -0.783, 10.369], [-6.13, 1.722, 10.38], [-9.251, 1.651, 10.352], [-1.599, 4.607, 10.435], [-3.02, 1.69, 10.453], [-10.658, -0.762, 10.461], [-4.647, -0.946, 10.536], [-9.142, 0.061, 12.356], [-7.56, 2.589, 12.465], [-10.46, -2.532, 12.685], [-2.229, 0.558, 12.744], [-1.914, 3.176, 12.754], [-4.704, 1.622, 12.786], [-4.802, -1.09, 12.92], [-6.962, -0.139, 13.198], [-8.695, -1.566, 14.872], [-0.745, 4.416, 15.028], [-8.802, 1.138, 14.974], [-3.356, 2.471, 15.07], [-6.002, 0.627, 15.193], [-3.353, -0.195, 15.101], [-0.66, 1.762, 15.058], [-6.065, 3.254, 15.175], [-4.706, -1.1, 17.396], [-2.003, 0.859, 17.349], [-7.416, 2.203, 17.356], [-10.119, 0.178, 17.301], [-4.667, 1.562, 17.409], [-2.012, 3.515, 17.362], [-7.454, -0.446, 17.369], [-10.078, -2.491, 17.311], [-3.356, 2.552, 19.659], [-0.683, 4.526, 19.608], [-6.063, 0.555, 19.633], [-8.779, -1.463, 19.626], [-3.356, -0.146, 19.663], [-0.661, 1.859, 19.616], [-6.076, 3.214, 19.607], [-8.797, 1.235, 19.651]]}}, {"contact_face": "(111)", "contact_strains_percent": [1.6, 1.6], "area_angstrom2": 73.8, "formula": "C72Ir25Sc28Si78", "electron_barrier_eV": 0.61, "hole_barrier_eV": 2.3, "interface_energy_J_per_m2": 1.95, "rough_electron_barrier_at_the_opposite_face_eV": 2.43, "k_mesh": [4, 4, 1], "largest_force_eV_per_angstrom": 0.085, "relaxation_settled": true, "thickest_mixed_layer_angstrom": 0.4, "contact_atoms": 53, "contact_atoms_over_3.6_angstrom_from_the_semiconductors": 33, "structure_from_the_learned_potential": {"lattice_angstrom": [[9.23, 0.0, 0.0], [-4.615, 7.993, 0.0], [-0.883, -1.382, 34.229]], "species": ["Ir", "Ir", "Ir", "Ir", "Sc", "Sc", "Sc", "Sc", "Ir", "Ir", "Ir", "Ir", "Sc", "Sc", "Sc", "Si", "Si", "Sc", "Si", "Si", "Si", "C", "C", "C", "C", "C", "C", "C", "C", "C", "Si", "Si", "Si", "Si", "Si", "Si", "Si", "Si", "Si", "C", "C", "C", "C", "C", "C", "C", "C", "C", "Si", "Si", "Si", "Si", "Si", "Si", "Si", "Si", "Si", "C", "C", "C", "C", "C", "C", "C", "C", "C", "Si", "Si", "Si", "Si", "Si", "Si", "Si", "Si", "Si", "C", "C", "C", "C", "C", "C", "C", "C", "C", "Si", "Si", "Si", "Si", "Si", "Si", "Si", "Si", "Si", "C", "C", "C", "C", "C", "C", "C", "C", "C", "Si", "Si", "Si", "Si", "Si", "Si", "Si", "Si", "Si", "C", "C", "C", "C", "C", "C", "C", "C", "C", "Si", "Si", "Si", "Si", "Si", "Si", "Si", "Si", "Si", "C", "C", "C", "C", "C", "C", "C", "C", "C", "Si", "Si", "Si", "Si", "Si", "Si", "Si", "Si", "Si", "C", "C", "C", "C", "C", "C", "C", "C", "C", "Si", "Si", "Si", "Si", "Si", "Si", "Si", "Si", "Si", "Ir", "Si", "Sc", "Sc", "Sc", "Sc", "Ir", "Ir", "Ir", "Ir", "Sc", "Sc", "Sc", "Sc", "Ir", "Ir", "Ir", "Ir", "Sc", "Sc", "Sc", "Sc", "Ir", "Ir", "Ir", "Ir", "Sc", "Sc", "Sc", "Sc", "Ir", "Ir", "Ir", "Ir", "Sc", "Sc", "Sc", "Sc"], "cartesian_positions_angstrom": [[6.165, -0.002, -13.237], [3.841, 3.987, -13.215], [1.543, 0.06, -13.19], [-0.707, 3.961, -13.189], [-0.788, 6.643, -12.505], [3.868, 6.634, -12.398], [6.147, 2.681, -12.404], [1.56, 2.67, -12.154], [-3.038, 5.342, -11.624], [1.589, 5.521, -11.337], [4.041, 1.27, -11.337], [8.233, 1.191, -11.284], [4.258, 4.226, -10.25], [-1.314, 4.03, -10.242], [-3.315, 7.499, -10.243], [2.724, 7.259, -9.912], [6.111, 1.395, -9.912], [-0.107, 7.041, -9.817], [2.726, 1.902, -9.576], [1.478, 4.072, -9.576], [0.33, 1.961, -9.566], [4.599, 4.432, -7.961], [-3.061, 7.131, -7.947], [-1.509, 4.442, -7.948], [3.063, 7.106, -7.955], [6.147, 1.765, -7.954], [1.532, 4.425, -7.759], [3.059, 1.779, -7.759], [0.011, 1.782, -7.755], [0.001, 7.106, -7.716], [-3.075, 5.33, -7.409], [4.629, 2.699, -7.288], [3.113, 5.324, -7.288], [-1.558, 2.697, -7.282], [-4.598, 7.959, -7.281], [1.536, 7.993, -7.242], [-1.562, 7.967, -7.211], [-0.035, 5.321, -7.211], [1.539, 2.665, -7.096], [-0.005, -0.01, -5.363], [7.679, 2.666, -5.364], [6.154, 5.329, -5.404], [-1.552, 7.996, -5.315], [1.537, 2.664, -5.26], [-0.005, 5.318, -5.315], [1.554, 8.002, -5.338], [4.623, 2.664, -5.364], [3.079, 5.337, -5.364], [3.08, 7.104, -4.726], [6.154, 1.78, -4.726], [4.628, 4.449, -4.752], [-3.083, 7.087, -4.737], [-0.019, 1.766, -4.72], [-1.556, 4.444, -4.738], [0.0, 7.106, -4.73], [3.091, 1.772, -4.708], [1.542, 4.455, -4.708], [3.077, 7.105, -2.831], [6.153, 1.776, -2.831], [4.615, 4.441, -2.831], [-3.077, 7.105, -2.831], [0.0, 1.776, -2.831], [-1.538, 4.441, -2.831], [0.0, 7.105, -2.831], [3.077, 1.776, -2.831], [1.538, 4.441, -2.831], [1.538, 6.217, -2.204], [4.615, 0.888, -2.204], [3.077, 3.553, -2.204], [4.615, 6.217, -2.204], [7.692, 0.888, -2.204], [6.153, 3.553, -2.204], [-1.538, 6.217, -2.204], [1.538, 0.888, -2.204], [0.0, 3.553, -2.204], [1.538, 6.217, -0.317], [4.615, 0.888, -0.317], [3.077, 3.553, -0.317], [4.615, 6.217, -0.317], [7.692, 0.888, -0.317], [6.153, 3.553, -0.317], [-1.538, 6.217, -0.317], [1.538, 0.888, -0.317], [0.0, 3.553, -0.317], [0.0, 0.0, 0.314], [7.692, 2.664, 0.314], [6.153, 5.329, 0.314], [-1.538, 7.993, 0.314], [1.538, 2.664, 0.314], [0.0, 5.329, 0.314], [1.538, 7.993, 0.314], [4.615, 2.664, 0.314], [3.077, 5.329, 0.314], [0.0, 0.0, 2.206], [7.692, 2.664, 2.206], [6.153, 5.329, 2.206], [-1.538, 7.993, 2.206], [1.538, 2.664, 2.206], [0.0, 5.329, 2.206], [1.538, 7.993, 2.206], [4.615, 2.664, 2.206], [3.077, 5.329, 2.206], [1.538, 6.217, 2.831], [4.615, 0.888, 2.831], [3.077, 3.553, 2.831], [4.615, 6.217, 2.831], [7.692, 0.888, 2.831], [6.153, 3.553, 2.831], [-1.538, 6.217, 2.831], [1.538, 0.888, 2.831], [0.0, 3.553, 2.831], [1.547, 6.212, 4.72], [4.622, 0.893, 4.729], [3.074, 3.565, 4.711], [4.604, 6.215, 4.71], [7.698, 0.891, 4.736], [6.158, 3.551, 4.733], [-1.538, 6.21, 4.73], [1.526, 0.895, 4.723], [0.001, 3.548, 4.738], [3.077, 7.108, 5.351], [6.168, 1.779, 5.367], [4.614, 4.443, 5.337], [-3.097, 7.102, 5.313], [-0.006, 1.781, 5.385], [-1.532, 4.428, 5.37], [0.016, 7.096, 5.327], [3.069, 1.796, 5.312], [1.537, 4.439, 5.354], [3.062, 1.811, 7.18], [-3.111, 7.1, 7.181], [4.616, 4.442, 7.226], [0.026, 7.09, 7.206], [3.076, 7.114, 7.257], [1.533, 4.439, 7.264], [6.183, 1.78, 7.284], [-1.524, 4.418, 7.292], [-0.013, 1.785, 7.334], [-1.546, 8.0, 7.651], [4.62, 2.654, 7.82], [-3.063, 5.331, 7.826], [3.073, 5.335, 7.852], [6.157, 0.005, 7.889], [0.001, 5.327, 7.899], [4.606, 7.989, 7.902], [1.538, 2.674, 7.907], [7.687, 2.669, 8.033], [3.055, 0.012, 9.436], [4.613, 2.635, 9.689], [-3.052, 5.343, 9.702], [3.073, 5.333, 9.738], [1.522, 7.994, 9.824], [-0.005, 5.348, 9.851], [4.601, 7.981, 9.867], [1.544, 2.676, 9.879], [7.673, 2.672, 10.114], [-2.981, 7.136, 10.215], [4.629, 4.43, 10.235], [3.107, 1.672, 10.224], [-0.119, 7.186, 10.234], [3.043, 7.062, 10.473], [1.57, 4.487, 10.476], [5.993, 1.727, 10.624], [-1.576, 4.597, 10.638], [0.082, 1.722, 10.653], [-1.597, 7.996, 12.035], [5.095, 4.12, 12.424], [5.07, 6.88, 12.693], [2.658, 2.764, 12.707], [7.619, 2.679, 12.705], [0.692, 6.504, 12.763], [5.196, 1.694, 13.105], [-1.947, 5.255, 13.2], [0.588, 1.37, 13.563], [3.036, 5.286, 13.744], [-1.619, 7.976, 14.562], [2.886, 8.016, 14.5], [0.603, 3.989, 14.575], [5.275, 3.967, 14.857], [7.602, 2.625, 15.459], [5.268, 6.703, 15.439], [2.921, 2.622, 15.46], [0.695, 6.61, 15.45], [2.963, 5.317, 16.414], [5.268, 1.268, 16.355], [-1.63, 5.333, 16.342], [0.67, 1.293, 16.393], [5.302, 3.957, 17.4], [2.976, 7.974, 17.28], [0.66, 3.962, 17.3], [-1.615, 7.948, 17.321], [0.684, 6.621, 18.27], [2.957, 2.61, 18.244], [5.285, 6.657, 18.251], [7.624, 2.604, 18.253], [2.981, 5.297, 19.14], [5.297, 1.279, 19.109], [-1.623, 5.293, 19.091], [0.682, 1.29, 19.22], [-1.643, 7.962, 20.089], [0.682, 3.932, 20.088], [2.991, 7.954, 20.112], [5.283, 3.944, 20.009]]}, "structure_relaxed_in_r2scan": {"lattice_angstrom": [[9.23, 0.0, 0.0], [-4.615, 7.993, 0.0], [-0.914, -1.37, 34.214]], "species": ["Ir", "Ir", "Ir", "Ir", "Sc", "Sc", "Sc", "Sc", "Ir", "Ir", "Ir", "Ir", "Sc", "Sc", "Sc", "Si", "Si", "Sc", "Si", "Si", "Si", "C", "C", "C", "C", "C", "C", "C", "C", "C", "Si", "Si", "Si", "Si", "Si", "Si", "Si", "Si", "Si", "C", "C", "C", "C", "C", "C", "C", "C", "C", "Si", "Si", "Si", "Si", "Si", "Si", "Si", "Si", "Si", "C", "C", "C", "C", "C", "C", "C", "C", "C", "Si", "Si", "Si", "Si", "Si", "Si", "Si", "Si", "Si", "C", "C", "C", "C", "C", "C", "C", "C", "C", "Si", "Si", "Si", "Si", "Si", "Si", "Si", "Si", "Si", "C", "C", "C", "C", "C", "C", "C", "C", "C", "Si", "Si", "Si", "Si", "Si", "Si", "Si", "Si", "Si", "C", "C", "C", "C", "C", "C", "C", "C", "C", "Si", "Si", "Si", "Si", "Si", "Si", "Si", "Si", "Si", "C", "C", "C", "C", "C", "C", "C", "C", "C", "Si", "Si", "Si", "Si", "Si", "Si", "Si", "Si", "Si", "C", "C", "C", "C", "C", "C", "C", "C", "C", "Si", "Si", "Si", "Si", "Si", "Si", "Si", "Si", "Si", "Ir", "Si", "Sc", "Sc", "Sc", "Sc", "Ir", "Ir", "Ir", "Ir", "Sc", "Sc", "Sc", "Sc", "Ir", "Ir", "Ir", "Ir", "Sc", "Sc", "Sc", "Sc", "Ir", "Ir", "Ir", "Ir", "Sc", "Sc", "Sc", "Sc", "Ir", "Ir", "Ir", "Ir", "Sc", "Sc", "Sc", "Sc"], "cartesian_positions_angstrom": [[6.148, -0.007, -13.259], [3.85, 3.997, -13.254], [1.534, 0.03, -13.22], [-0.732, 3.959, -13.214], [-0.806, 6.63, -12.466], [3.838, 6.631, -12.388], [6.124, 2.659, -12.394], [1.564, 2.671, -12.143], [-3.082, 5.318, -11.637], [1.538, 5.54, -11.342], [4.029, 1.207, -11.342], [8.218, 1.188, -11.296], [4.252, 4.228, -10.218], [-1.321, 4.053, -10.215], [-3.297, 7.483, -10.217], [2.706, 7.269, -9.882], [6.108, 1.375, -9.882], [-0.076, 7.059, -9.796], [2.727, 1.9, -9.583], [1.472, 4.072, -9.584], [0.324, 1.958, -9.576], [4.606, 4.436, -7.957], [-3.053, 7.129, -7.949], [-1.506, 4.449, -7.948], [3.068, 7.109, -7.956], [6.151, 1.769, -7.954], [1.536, 4.421, -7.766], [3.059, 1.784, -7.764], [0.015, 1.786, -7.765], [0.003, 7.106, -7.706], [-3.071, 5.332, -7.391], [4.63, 2.701, -7.285], [3.116, 5.324, -7.286], [-1.555, 2.702, -7.282], [-4.591, 7.962, -7.283], [1.538, 7.994, -7.231], [-1.559, 7.971, -7.209], [-0.03, 5.322, -7.21], [1.542, 2.667, -7.096], [-0.004, -0.009, -5.364], [7.682, 2.667, -5.363], [6.157, 5.332, -5.401], [-1.549, 7.997, -5.315], [1.538, 2.665, -5.261], [-0.003, 5.319, -5.315], [1.555, 8.004, -5.333], [4.624, 2.664, -5.363], [3.08, 5.339, -5.364], [3.083, 7.105, -4.727], [6.156, 1.782, -4.727], [4.63, 4.45, -4.751], [-3.081, 7.091, -4.737], [-0.016, 1.767, -4.723], [-1.553, 4.445, -4.737], [0.001, 7.106, -4.73], [3.091, 1.772, -4.71], [1.542, 4.456, -4.71], [3.077, 7.105, -2.831], [6.153, 1.776, -2.831], [4.615, 4.441, -2.831], [-3.077, 7.105, -2.831], [0.0, 1.776, -2.831], [-1.538, 4.441, -2.831], [0.0, 7.105, -2.831], [3.077, 1.776, -2.831], [1.538, 4.441, -2.831], [1.538, 6.217, -2.204], [4.615, 0.888, -2.204], [3.077, 3.553, -2.204], [4.615, 6.217, -2.204], [7.692, 0.888, -2.204], [6.153, 3.553, -2.204], [-1.538, 6.217, -2.204], [1.538, 0.888, -2.204], [0.0, 3.553, -2.204], [1.538, 6.217, -0.317], [4.615, 0.888, -0.317], [3.077, 3.553, -0.317], [4.615, 6.217, -0.317], [7.692, 0.888, -0.317], [6.153, 3.553, -0.317], [-1.538, 6.217, -0.317], [1.538, 0.888, -0.317], [0.0, 3.553, -0.317], [0.0, 0.0, 0.314], [7.692, 2.664, 0.314], [6.153, 5.329, 0.314], [-1.538, 7.993, 0.314], [1.538, 2.664, 0.314], [0.0, 5.329, 0.314], [1.538, 7.993, 0.314], [4.615, 2.664, 0.314], [3.077, 5.329, 0.314], [0.0, 0.0, 2.206], [7.692, 2.664, 2.206], [6.153, 5.329, 2.206], [-1.538, 7.993, 2.206], [1.538, 2.664, 2.206], [0.0, 5.329, 2.206], [1.538, 7.993, 2.206], [4.615, 2.664, 2.206], [3.077, 5.329, 2.206], [1.538, 6.217, 2.831], [4.615, 0.888, 2.831], [3.077, 3.553, 2.831], [4.615, 6.217, 2.831], [7.692, 0.888, 2.831], [6.153, 3.553, 2.831], [-1.538, 6.217, 2.831], [1.538, 0.888, 2.831], [0.0, 3.553, 2.831], [1.552, 6.208, 4.722], [4.624, 0.89, 4.735], [3.078, 3.562, 4.715], [4.607, 6.212, 4.714], [7.701, 0.888, 4.74], [6.16, 3.549, 4.737], [-1.535, 6.207, 4.734], [1.532, 0.892, 4.729], [0.004, 3.546, 4.741], [3.082, 7.106, 5.354], [6.173, 1.777, 5.368], [4.618, 4.441, 5.34], [-3.094, 7.098, 5.316], [-0.003, 1.778, 5.384], [-1.529, 4.424, 5.369], [0.022, 7.092, 5.327], [3.073, 1.795, 5.316], [1.54, 4.435, 5.355], [3.07, 1.805, 7.187], [-3.104, 7.095, 7.186], [4.622, 4.438, 7.233], [0.033, 7.085, 7.204], [3.082, 7.106, 7.261], [1.54, 4.435, 7.265], [6.186, 1.775, 7.288], [-1.519, 4.413, 7.293], [-0.008, 1.78, 7.337], [-1.537, 7.992, 7.651], [4.627, 2.65, 7.835], [-3.055, 5.325, 7.838], [3.078, 5.329, 7.866], [6.162, -0.002, 7.897], [0.008, 5.322, 7.902], [4.613, 7.984, 7.913], [1.544, 2.668, 7.915], [7.692, 2.662, 8.036], [3.07, 0.002, 9.44], [4.616, 2.635, 9.71], [-3.042, 5.338, 9.718], [3.078, 5.33, 9.752], [1.526, 7.99, 9.826], [0.002, 5.338, 9.842], [4.62, 7.982, 9.867], [1.549, 2.659, 9.88], [7.682, 2.663, 10.14], [-2.972, 7.131, 10.224], [4.633, 4.434, 10.25], [3.109, 1.665, 10.228], [-0.108, 7.171, 10.244], [3.055, 7.067, 10.499], [1.573, 4.472, 10.49], [6.0, 1.709, 10.641], [-1.551, 4.59, 10.65], [0.103, 1.707, 10.686], [-1.583, 7.99, 12.023], [5.086, 4.149, 12.456], [5.046, 6.905, 12.654], [2.658, 2.774, 12.666], [7.616, 2.679, 12.683], [0.743, 6.541, 12.732], [5.193, 1.721, 13.108], [-1.947, 5.258, 13.226], [0.592, 1.384, 13.497], [3.036, 5.295, 13.752], [-1.633, 7.987, 14.543], [2.892, 8.029, 14.513], [0.59, 4.001, 14.558], [5.247, 3.984, 14.874], [7.582, 2.644, 15.43], [5.253, 6.706, 15.428], [2.903, 2.637, 15.436], [0.681, 6.617, 15.408], [2.931, 5.33, 16.425], [5.25, 1.281, 16.351], [-1.65, 5.34, 16.346], [0.645, 1.307, 16.375], [5.277, 3.961, 17.389], [2.95, 7.985, 17.264], [0.63, 3.971, 17.282], [-1.655, 7.968, 17.287], [0.646, 6.634, 18.259], [2.931, 2.623, 18.227], [5.254, 6.664, 18.229], [7.596, 2.611, 18.226], [2.945, 5.308, 19.132], [5.269, 1.283, 19.096], [-1.661, 5.297, 19.082], [0.646, 1.293, 19.187], [-1.692, 7.977, 20.074], [0.639, 3.933, 20.074], [2.957, 7.966, 20.097], [5.243, 3.949, 19.997]]}}, {"contact_face": "(110)", "contact_strains_percent": [6.7, -5.2], "area_angstrom2": 73.8, "formula": "C72Ir29Sc30Si81", "electron_barrier_eV": 0.92, "hole_barrier_eV": 1.99, "interface_energy_J_per_m2": 1.74, "rough_electron_barrier_at_the_opposite_face_eV": 1.07, "k_mesh": [4, 4, 1], "largest_force_eV_per_angstrom": 0.065, "relaxation_settled": true, "thickest_mixed_layer_angstrom": 0.6, "contact_atoms": 59, "contact_atoms_over_3.6_angstrom_from_the_semiconductors": 36, "structure_from_the_learned_potential": {"lattice_angstrom": [[-1.538, 7.993, 0.0], [-9.23, 0.0, 0.0], [2.302, -0.154, 35.598]], "species": ["Sc", "Ir", "Ir", "Sc", "Ir", "Sc", "Ir", "Sc", "Sc", "Ir", "Sc", "Sc", "Sc", "Sc", "Ir", "Ir", "Ir", "Ir", "Ir", "Sc", "Si", "Si", "Si", "Si", "Si", "Si", "Si", "Si", "C", "C", "C", "C", "C", "C", "C", "C", "C", "Si", "Si", "Si", "Si", "Si", "Si", "Si", "Si", "Si", "C", "C", "C", "C", "C", "C", "C", "C", "C", "Si", "Si", "Si", "Si", "Si", "Si", "Si", "Si", "Si", "C", "C", "C", "C", "C", "C", "C", "C", "C", "Si", "Si", "Si", "Si", "Si", "Si", "Si", "Si", "Si", "C", "C", "C", "C", "C", "C", "C", "C", "C", "Si", "Si", "Si", "Si", "Si", "Si", "Si", "Si", "Si", "C", "C", "C", "C", "C", "C", "C", "C", "C", "Si", "Si", "Si", "Si", "Si", "Si", "Si", "Si", "Si", "C", "C", "C", "C", "C", "C", "C", "C", "C", "Si", "Si", "Si", "Si", "Si", "Si", "Si", "Si", "Si", "C", "C", "C", "C", "C", "C", "C", "C", "C", "Si", "Si", "Si", "Si", "Si", "Si", "Si", "Si", "Si", "C", "C", "C", "C", "C", "C", "C", "C", "C", "Si", "Si", "Si", "Si", "Si", "Si", "Si", "Si", "Si", "Ir", "Ir", "Ir", "Sc", "Sc", "Sc", "Sc", "Sc", "Ir", "Si", "Ir", "Ir", "Ir", "Sc", "Ir", "Sc", "Ir", "Sc", "Sc", "Sc", "Ir", "Ir", "Ir", "Ir", "Ir", "Sc", "Sc", "Sc", "Sc", "Sc", "Ir", "Ir", "Ir", "Ir", "Ir", "Sc", "Sc", "Sc", "Sc", "Sc"], "cartesian_positions_angstrom": [[-5.985, 6.116, -14.162], [-3.352, 7.065, -14.008], [-0.531, 2.112, -13.956], [-9.93, 7.591, -13.899], [-8.542, 5.16, -13.948], [-3.341, 1.524, -13.875], [-4.602, 3.859, -13.93], [-2.023, 4.527, -13.806], [-7.042, 2.712, -13.819], [-5.806, 0.411, -13.886], [-4.298, 5.923, -11.85], [-1.351, 0.738, -11.835], [-7.742, 6.681, -11.802], [-9.065, 3.629, -11.761], [-6.369, 4.226, -11.63], [-8.005, 0.914, -11.441], [-4.008, 0.394, -11.391], [-3.335, 3.392, -11.243], [-1.622, 6.094, -11.288], [-5.911, 1.864, -10.254], [-1.569, 4.207, -9.786], [-9.301, 7.094, -9.766], [-2.815, 1.671, -9.724], [-7.601, 4.944, -9.717], [-4.73, 4.548, -9.702], [-9.422, 1.882, -9.695], [-5.966, 6.845, -9.674], [-3.178, 7.035, -9.693], [-6.139, 1.779, -7.94], [-7.691, 4.488, -7.88], [-9.258, 7.117, -7.888], [-1.566, 4.42, -7.891], [-3.055, 1.752, -7.856], [-4.642, 4.42, -7.835], [-3.077, 7.092, -7.837], [-9.225, 1.788, -7.843], [-6.121, 7.106, -7.825], [-7.646, 2.668, -7.302], [-6.152, 0.037, -7.292], [-4.637, 2.625, -7.26], [-9.254, 5.332, -7.258], [-3.088, 5.304, -7.232], [-9.232, 0.012, -7.228], [-1.538, 2.662, -7.206], [-3.068, -0.003, -7.193], [-6.157, 5.335, -7.185], [-7.695, 7.991, -5.372], [-7.688, 2.674, -5.377], [-9.24, 5.33, -5.363], [-4.611, 7.993, -5.322], [-4.609, 2.657, -5.354], [-6.155, 5.328, -5.319], [-0.002, 0.003, -5.345], [-1.54, 2.666, -5.332], [-3.08, 5.324, -5.345], [-9.227, 7.107, -4.724], [-9.22, 1.784, -4.721], [-1.54, 4.442, -4.712], [-6.162, 7.109, -4.712], [-6.156, 1.776, -4.734], [-7.699, 4.438, -4.719], [-3.074, 7.102, -4.71], [-3.078, 1.779, -4.708], [-4.616, 4.43, -4.713], [-9.23, 7.105, -2.831], [-9.23, 1.776, -2.831], [-1.538, 4.441, -2.831], [-6.153, 7.105, -2.831], [-6.153, 1.776, -2.831], [-7.692, 4.441, -2.831], [-3.077, 7.105, -2.831], [-3.077, 1.776, -2.831], [-4.615, 4.441, -2.831], [-1.538, 6.217, -2.204], [-1.538, 0.888, -2.204], [-3.077, 3.553, -2.204], [-7.692, 6.217, -2.204], [-7.692, 0.888, -2.204], [-9.23, 3.553, -2.204], [-4.615, 6.217, -2.204], [-4.615, 0.888, -2.204], [-6.153, 3.553, -2.204], [-1.538, 6.217, -0.317], [-1.538, 0.888, -0.317], [-3.077, 3.553, -0.317], [-7.692, 6.217, -0.317], [-7.692, 0.888, -0.317], [-9.23, 3.553, -0.317], [-4.615, 6.217, -0.317], [-4.615, 0.888, -0.317], [-6.153, 3.553, -0.317], [-7.692, 7.993, 0.314], [-7.692, 2.664, 0.314], [-9.23, 5.329, 0.314], [-4.615, 7.993, 0.314], [-4.615, 2.664, 0.314], [-6.153, 5.329, 0.314], [0.0, 0.0, 0.314], [-1.538, 2.664, 0.314], [-3.077, 5.329, 0.314], [-7.692, 7.993, 2.206], [-7.692, 2.664, 2.206], [-9.23, 5.329, 2.206], [-4.615, 7.993, 2.206], [-4.615, 2.664, 2.206], [-6.153, 5.329, 2.206], [0.0, 0.0, 2.206], [-1.538, 2.664, 2.206], [-3.077, 5.329, 2.206], [-1.538, 6.217, 2.831], [-1.538, 0.888, 2.831], [-3.077, 3.553, 2.831], [-7.692, 6.217, 2.831], [-7.692, 0.888, 2.831], [-9.23, 3.553, 2.831], [-4.615, 6.217, 2.831], [-4.615, 0.888, 2.831], [-6.153, 3.553, 2.831], [-1.531, 6.211, 4.729], [-1.542, 0.885, 4.724], [-3.07, 3.56, 4.723], [-7.698, 6.223, 4.708], [-7.689, 0.886, 4.734], [-9.238, 3.555, 4.722], [-4.617, 6.211, 4.725], [-4.61, 0.898, 4.712], [-6.151, 3.55, 4.731], [-9.227, 7.1, 5.363], [-9.237, 1.778, 5.34], [-1.54, 4.441, 5.373], [-6.165, 7.115, 5.318], [-6.142, 1.77, 5.357], [-7.7, 4.45, 5.326], [-3.07, 7.092, 5.338], [-3.077, 1.792, 5.345], [-4.605, 4.432, 5.356], [-6.173, 7.125, 7.187], [-7.7, 4.462, 7.2], [-9.234, 1.788, 7.224], [-3.064, 7.088, 7.225], [-3.08, 1.802, 7.24], [-6.138, 1.759, 7.264], [-4.602, 4.426, 7.267], [-9.23, 7.088, 7.278], [-1.547, 4.435, 7.308], [-3.077, 0.006, 7.75], [-6.149, 5.354, 7.776], [-7.68, 2.688, 7.789], [-9.229, 0.017, 7.849], [-1.537, 2.645, 7.908], [-3.088, 5.334, 7.925], [-7.701, 7.973, 7.916], [-9.229, 5.307, 7.917], [-4.619, 2.652, 7.931], [-3.071, 0.014, 9.563], [-6.123, 5.407, 9.61], [-7.634, 2.752, 9.625], [-9.223, 0.068, 9.73], [-1.542, 2.609, 9.86], [-7.734, 7.93, 9.878], [-9.246, 5.254, 9.877], [-3.116, 5.36, 9.936], [-4.648, 2.636, 9.94], [-3.099, 7.239, 10.368], [-7.529, 4.492, 10.366], [-6.047, 7.138, 10.357], [-9.053, 1.866, 10.401], [-4.763, 4.477, 10.462], [-3.084, 1.636, 10.451], [-6.314, 1.741, 10.458], [-9.373, 7.042, 10.492], [-1.601, 4.368, 10.497], [-5.065, 7.88, 12.487], [-6.249, 4.915, 12.566], [-7.61, 1.981, 12.616], [-4.743, 2.57, 12.621], [-7.674, 7.633, 12.628], [-3.448, 5.766, 12.632], [-8.984, 4.613, 12.679], [-1.071, 1.078, 12.721], [-10.236, 6.958, 12.794], [-2.188, 3.528, 13.103], [-9.587, 2.854, 14.799], [-4.14, 4.239, 14.822], [-5.5, 1.117, 14.872], [-6.859, 3.565, 14.829], [-8.212, 6.019, 14.905], [-5.605, 6.637, 14.862], [-3.035, 7.517, 14.929], [-8.121, 0.488, 14.929], [-2.917, 1.774, 15.021], [-1.581, 5.305, 15.059], [-10.238, 6.828, 17.205], [-3.497, 0.293, 17.172], [-7.488, 1.989, 17.154], [-2.256, 3.55, 17.143], [-6.243, 5.107, 17.136], [-0.874, 1.193, 17.186], [-4.877, 2.729, 17.157], [-8.85, 4.359, 17.167], [-3.647, 5.927, 17.2], [-7.633, 7.542, 17.167], [-3.026, 7.619, 19.4], [-5.475, 1.112, 19.416], [-9.49, 2.811, 19.432], [-4.269, 4.301, 19.38], [-8.256, 5.93, 19.426], [-2.887, 1.964, 19.403], [-6.859, 3.526, 19.443], [-1.626, 5.163, 19.392], [-5.672, 6.727, 19.389], [-8.101, 0.407, 19.427]]}, "structure_relaxed_in_r2scan": {"lattice_angstrom": [[-1.538, 7.993, 0.0], [-9.23, 0.0, 0.0], [2.326, -0.132, 35.572]], "species": ["Sc", "Ir", "Ir", "Sc", "Ir", "Sc", "Ir", "Sc", "Sc", "Ir", "Sc", "Sc", "Sc", "Sc", "Ir", "Ir", "Ir", "Ir", "Ir", "Sc", "Si", "Si", "Si", "Si", "Si", "Si", "Si", "Si", "C", "C", "C", "C", "C", "C", "C", "C", "C", "Si", "Si", "Si", "Si", "Si", "Si", "Si", "Si", "Si", "C", "C", "C", "C", "C", "C", "C", "C", "C", "Si", "Si", "Si", "Si", "Si", "Si", "Si", "Si", "Si", "C", "C", "C", "C", "C", "C", "C", "C", "C", "Si", "Si", "Si", "Si", "Si", "Si", "Si", "Si", "Si", "C", "C", "C", "C", "C", "C", "C", "C", "C", "Si", "Si", "Si", "Si", "Si", "Si", "Si", "Si", "Si", "C", "C", "C", "C", "C", "C", "C", "C", "C", "Si", "Si", "Si", "Si", "Si", "Si", "Si", "Si", "Si", "C", "C", "C", "C", "C", "C", "C", "C", "C", "Si", "Si", "Si", "Si", "Si", "Si", "Si", "Si", "Si", "C", "C", "C", "C", "C", "C", "C", "C", "C", "Si", "Si", "Si", "Si", "Si", "Si", "Si", "Si", "Si", "C", "C", "C", "C", "C", "C", "C", "C", "C", "Si", "Si", "Si", "Si", "Si", "Si", "Si", "Si", "Si", "Ir", "Ir", "Ir", "Sc", "Sc", "Sc", "Sc", "Sc", "Ir", "Si", "Ir", "Ir", "Ir", "Sc", "Ir", "Sc", "Ir", "Sc", "Sc", "Sc", "Ir", "Ir", "Ir", "Ir", "Ir", "Sc", "Sc", "Sc", "Sc", "Sc", "Ir", "Ir", "Ir", "Ir", "Ir", "Sc", "Sc", "Sc", "Sc", "Sc"], "cartesian_positions_angstrom": [[-5.984, 6.115, -14.144], [-3.352, 7.057, -14.02], [-0.541, 2.118, -13.945], [-9.932, 7.597, -13.891], [-8.539, 5.17, -13.95], [-3.335, 1.497, -13.852], [-4.593, 3.847, -13.906], [-2.026, 4.527, -13.823], [-7.054, 2.726, -13.798], [-5.815, 0.42, -13.865], [-4.288, 5.952, -11.871], [-1.331, 0.71, -11.843], [-7.764, 6.671, -11.811], [-9.082, 3.656, -11.763], [-6.326, 4.254, -11.667], [-8.02, 0.912, -11.422], [-4.003, 0.386, -11.369], [-3.342, 3.415, -11.213], [-1.65, 6.038, -11.238], [-5.913, 1.858, -10.3], [-1.579, 4.182, -9.769], [-9.32, 7.111, -9.778], [-2.808, 1.676, -9.731], [-7.535, 4.94, -9.721], [-4.732, 4.566, -9.701], [-9.434, 1.905, -9.69], [-6.013, 6.852, -9.676], [-3.186, 6.99, -9.686], [-6.137, 1.784, -7.946], [-7.684, 4.491, -7.885], [-9.259, 7.114, -7.898], [-1.563, 4.409, -7.882], [-3.049, 1.75, -7.858], [-4.639, 4.43, -7.838], [-3.083, 7.092, -7.838], [-9.228, 1.79, -7.84], [-6.123, 7.105, -7.821], [-7.645, 2.67, -7.31], [-6.154, 0.041, -7.301], [-4.632, 2.628, -7.276], [-9.251, 5.331, -7.262], [-3.083, 5.303, -7.226], [-9.23, 0.012, -7.235], [-1.538, 2.657, -7.192], [-3.073, 0.001, -7.196], [-6.156, 5.338, -7.18], [-7.695, 7.992, -5.373], [-7.686, 2.675, -5.378], [-9.238, 5.33, -5.361], [-4.611, 7.993, -5.322], [-4.608, 2.658, -5.359], [-6.152, 5.328, -5.314], [-0.001, 0.003, -5.346], [-1.538, 2.666, -5.32], [-3.078, 5.325, -5.34], [-9.226, 7.108, -4.728], [-9.218, 1.783, -4.723], [-1.538, 4.443, -4.713], [-6.161, 7.11, -4.716], [-6.154, 1.777, -4.737], [-7.696, 4.437, -4.722], [-3.074, 7.105, -4.712], [-3.079, 1.778, -4.71], [-4.614, 4.429, -4.715], [-9.23, 7.105, -2.831], [-9.23, 1.776, -2.831], [-1.538, 4.441, -2.831], [-6.153, 7.105, -2.831], [-6.153, 1.776, -2.831], [-7.692, 4.441, -2.831], [-3.077, 7.105, -2.831], [-3.077, 1.776, -2.831], [-4.615, 4.441, -2.831], [-1.538, 6.217, -2.204], [-1.538, 0.888, -2.204], [-3.077, 3.553, -2.204], [-7.692, 6.217, -2.204], [-7.692, 0.888, -2.204], [-9.23, 3.553, -2.204], [-4.615, 6.217, -2.204], [-4.615, 0.888, -2.204], [-6.153, 3.553, -2.204], [-1.538, 6.217, -0.317], [-1.538, 0.888, -0.317], [-3.077, 3.553, -0.317], [-7.692, 6.217, -0.317], [-7.692, 0.888, -0.317], [-9.23, 3.553, -0.317], [-4.615, 6.217, -0.317], [-4.615, 0.888, -0.317], [-6.153, 3.553, -0.317], [-7.692, 7.993, 0.314], [-7.692, 2.664, 0.314], [-9.23, 5.329, 0.314], [-4.615, 7.993, 0.314], [-4.615, 2.664, 0.314], [-6.153, 5.329, 0.314], [0.0, 0.0, 0.314], [-1.538, 2.664, 0.314], [-3.077, 5.329, 0.314], [-7.692, 7.993, 2.206], [-7.692, 2.664, 2.206], [-9.23, 5.329, 2.206], [-4.615, 7.993, 2.206], [-4.615, 2.664, 2.206], [-6.153, 5.329, 2.206], [0.0, 0.0, 2.206], [-1.538, 2.664, 2.206], [-3.077, 5.329, 2.206], [-1.538, 6.217, 2.831], [-1.538, 0.888, 2.831], [-3.077, 3.553, 2.831], [-7.692, 6.217, 2.831], [-7.692, 0.888, 2.831], [-9.23, 3.553, 2.831], [-4.615, 6.217, 2.831], [-4.615, 0.888, 2.831], [-6.153, 3.553, 2.831], [-1.535, 6.206, 4.726], [-1.546, 0.881, 4.722], [-3.074, 3.556, 4.718], [-7.702, 6.217, 4.705], [-7.693, 0.88, 4.734], [-9.241, 3.55, 4.72], [-4.62, 6.208, 4.722], [-4.614, 0.892, 4.708], [-6.155, 3.546, 4.731], [-9.232, 7.092, 5.366], [-9.241, 1.774, 5.342], [-1.544, 4.436, 5.374], [-6.17, 7.109, 5.318], [-6.145, 1.763, 5.357], [-7.705, 4.446, 5.329], [-3.073, 7.088, 5.338], [-3.082, 1.788, 5.342], [-4.608, 4.429, 5.356], [-6.181, 7.114, 7.181], [-7.706, 4.452, 7.2], [-9.24, 1.779, 7.221], [-3.07, 7.082, 7.218], [-3.09, 1.791, 7.229], [-6.143, 1.748, 7.26], [-4.606, 4.42, 7.26], [-9.239, 7.076, 7.282], [-1.554, 4.424, 7.306], [-3.086, -0.005, 7.747], [-6.154, 5.344, 7.781], [-7.682, 2.677, 7.794], [-9.239, 0.01, 7.856], [-1.549, 2.63, 7.911], [-3.094, 5.33, 7.93], [-7.707, 7.959, 7.925], [-9.237, 5.29, 7.929], [-4.624, 2.647, 7.934], [-3.081, -0.011, 9.548], [-6.133, 5.4, 9.608], [-7.642, 2.747, 9.622], [-9.236, 0.056, 9.735], [-1.558, 2.59, 9.855], [-7.739, 7.922, 9.88], [-9.255, 5.242, 9.89], [-3.118, 5.346, 9.93], [-4.648, 2.632, 9.929], [-3.12, 7.237, 10.381], [-7.528, 4.481, 10.383], [-6.046, 7.124, 10.378], [-9.061, 1.861, 10.391], [-4.762, 4.478, 10.454], [-3.103, 1.6, 10.456], [-6.304, 1.739, 10.451], [-9.38, 7.033, 10.503], [-1.612, 4.34, 10.502], [-5.022, 7.946, 12.478], [-6.21, 4.983, 12.573], [-7.557, 2.021, 12.61], [-4.757, 2.605, 12.614], [-7.659, 7.656, 12.611], [-3.45, 5.818, 12.648], [-8.951, 4.646, 12.668], [-1.005, 1.09, 12.701], [-10.224, 6.96, 12.804], [-2.158, 3.54, 13.076], [-9.539, 2.887, 14.805], [-4.127, 4.306, 14.844], [-5.47, 1.148, 14.863], [-6.83, 3.597, 14.82], [-8.199, 6.037, 14.904], [-5.593, 6.679, 14.864], [-3.009, 7.535, 14.933], [-8.098, 0.511, 14.909], [-2.897, 1.802, 14.984], [-1.555, 5.322, 15.051], [-10.216, 6.843, 17.196], [-3.47, 0.329, 17.156], [-7.466, 2.005, 17.138], [-2.231, 3.568, 17.14], [-6.217, 5.137, 17.137], [-0.851, 1.212, 17.16], [-4.857, 2.756, 17.134], [-8.822, 4.378, 17.15], [-3.626, 5.952, 17.182], [-7.614, 7.573, 17.136], [-3.001, 7.634, 19.382], [-5.452, 1.144, 19.401], [-9.464, 2.818, 19.423], [-4.24, 4.316, 19.38], [-8.228, 5.949, 19.405], [-2.862, 1.981, 19.389], [-6.835, 3.545, 19.43], [-1.604, 5.178, 19.371], [-5.646, 6.763, 19.372], [-8.073, 0.429, 19.412]]}}, {"contact_face": "(111)", "contact_strains_percent": [3.5, 3.5], "area_angstrom2": 57.4, "formula": "C56Ir19Sc20Si61", "electron_barrier_eV": 0.75, "hole_barrier_eV": 2.16, "interface_energy_J_per_m2": 1.95, "rough_electron_barrier_at_the_opposite_face_eV": 1.88, "k_mesh": [4, 4, 1], "largest_force_eV_per_angstrom": 0.112, "relaxation_settled": true, "thickest_mixed_layer_angstrom": 0.0, "contact_atoms": 39, "contact_atoms_over_3.6_angstrom_from_the_semiconductors": 23, "structure_from_the_learned_potential": {"lattice_angstrom": [[-1.538, 7.993, 0.0], [-6.153, -5.329, 0.0], [-0.451, -1.095, 33.747]], "species": ["Ir", "Ir", "Ir", "Sc", "Sc", "Sc", "Ir", "Ir", "Ir", "Sc", "Si", "Si", "Sc", "Si", "Si", "Si", "C", "C", "C", "C", "C", "C", "C", "Si", "Si", "Si", "Si", "Si", "Si", "Si", "C", "C", "C", "C", "C", "C", "C", "Si", "Si", "Si", "Si", "Si", "Si", "Si", "C", "C", "C", "C", "C", "C", "C", "Si", "Si", "Si", "Si", "Si", "Si", "Si", "C", "C", "C", "C", "C", "C", "C", "Si", "Si", "Si", "Si", "Si", "Si", "Si", "C", "C", "C", "C", "C", "C", "C", "Si", "Si", "Si", "Si", "Si", "Si", "Si", "C", "C", "C", "C", "C", "C", "C", "Si", "Si", "Si", "Si", "Si", "Si", "Si", "C", "C", "C", "C", "C", "C", "C", "Si", "Si", "Si", "Si", "Si", "Si", "Si", "C", "C", "C", "C", "C", "C", "C", "Si", "Si", "Si", "Si", "Si", "Si", "Si", "Ir", "Sc", "Sc", "Sc", "Ir", "Ir", "Ir", "Sc", "Sc", "Sc", "Ir", "Ir", "Ir", "Sc", "Sc", "Sc", "Ir", "Ir", "Ir", "Sc", "Sc", "Sc", "Ir", "Ir", "Ir", "Sc", "Sc", "Sc"], "cartesian_positions_angstrom": [[-6.199, -1.566, -13.271], [-4.594, 2.846, -13.09], [-1.589, -0.662, -13.082], [-1.881, 2.015, -12.249], [-3.749, -2.293, -12.274], [-6.775, 0.886, -12.253], [-2.886, 4.668, -11.348], [-4.077, 0.475, -11.266], [-6.782, 3.443, -11.17], [-1.567, -0.727, -10.255], [-4.979, 4.629, -9.858], [-5.995, 1.581, -9.814], [-3.244, 2.461, -9.742], [-1.17, 4.5, -9.769], [-6.359, -3.176, -9.69], [-4.702, -1.114, -9.682], [-1.546, -0.876, -7.954], [-4.64, 4.408, -7.944], [-6.125, 1.751, -7.9], [-1.532, 4.441, -7.88], [-6.173, -3.519, -7.834], [-4.605, -0.899, -7.817], [-3.074, 1.785, -7.727], [-3.085, 5.364, -7.334], [-0.022, -0.012, -7.32], [-3.045, 0.007, -7.262], [-6.147, -0.009, -7.22], [-4.619, -2.676, -7.213], [-4.622, 2.648, -7.198], [-1.555, 2.673, -7.18], [-4.611, -2.671, -5.333], [-6.154, 0.004, -5.335], [-3.075, -0.011, -5.341], [-4.63, 2.674, -5.32], [0.001, -0.002, -5.384], [-1.532, 2.675, -5.303], [-3.083, 5.322, -5.393], [-6.151, -3.561, -4.72], [-1.545, 4.45, -4.719], [-4.609, -0.887, -4.718], [-6.166, 1.782, -4.718], [-1.539, -0.894, -4.742], [-3.078, 1.769, -4.724], [-4.61, 4.447, -4.717], [-6.153, -3.553, -2.831], [-1.538, 4.441, -2.831], [-4.615, -0.888, -2.831], [-6.153, 1.776, -2.831], [-1.538, -0.888, -2.831], [-3.077, 1.776, -2.831], [-4.615, 4.441, -2.831], [-1.538, 0.888, -2.204], [-3.077, 3.553, -2.204], [-6.153, -1.776, -2.204], [-1.538, 6.217, -2.204], [-3.077, -1.776, -2.204], [-4.615, 0.888, -2.204], [-6.153, 3.553, -2.204], [-1.538, 0.888, -0.317], [-3.077, 3.553, -0.317], [-6.153, -1.776, -0.317], [-1.538, 6.217, -0.317], [-3.077, -1.776, -0.317], [-4.615, 0.888, -0.317], [-6.153, 3.553, -0.317], [-4.615, -2.664, 0.314], [-6.153, 0.0, 0.314], [-3.077, 0.0, 0.314], [-4.615, 2.664, 0.314], [0.0, 0.0, 0.314], [-1.538, 2.664, 0.314], [-3.077, 5.329, 0.314], [-4.615, -2.664, 2.206], [-6.153, 0.0, 2.206], [-3.077, 0.0, 2.206], [-4.615, 2.664, 2.206], [0.0, 0.0, 2.206], [-1.538, 2.664, 2.206], [-3.077, 5.329, 2.206], [-1.538, 0.888, 2.831], [-3.077, 3.553, 2.831], [-6.153, -1.776, 2.831], [-1.538, 6.217, 2.831], [-3.077, -1.776, 2.831], [-4.615, 0.888, 2.831], [-6.153, 3.553, 2.831], [-1.542, 0.887, 4.728], [-3.077, 3.554, 4.736], [-6.162, -1.758, 4.718], [-1.534, 6.216, 4.728], [-3.088, -1.792, 4.719], [-4.595, 0.888, 4.718], [-6.154, 3.557, 4.728], [-6.161, -3.527, 5.326], [-1.548, 4.445, 5.368], [-4.615, -0.888, 5.339], [-6.127, 1.771, 5.326], [-1.556, -0.907, 5.326], [-3.069, 1.783, 5.368], [-4.614, 4.431, 5.368], [-6.164, -3.508, 7.206], [-6.11, 1.765, 7.206], [-1.571, -0.918, 7.206], [-4.615, -0.887, 7.233], [-1.556, 4.447, 7.293], [-4.61, 4.424, 7.292], [-3.064, 1.791, 7.292], [-7.692, 2.665, 7.638], [-6.152, -0.009, 7.858], [-3.086, 0.006, 7.858], [-4.607, -2.657, 7.857], [-4.596, 2.657, 7.942], [-1.54, 2.687, 7.942], [-3.095, 5.318, 7.942], [-7.692, 2.665, 9.413], [-4.614, -2.661, 9.759], [-6.151, -0.002, 9.761], [-3.083, 0.002, 9.76], [-4.597, 2.635, 9.942], [-1.522, 2.697, 9.942], [-3.115, 5.329, 9.945], [-1.463, -0.792, 10.194], [-6.272, 1.796, 10.196], [-6.109, -3.666, 10.194], [-4.616, -0.888, 10.437], [-1.498, 4.557, 10.638], [-2.999, 1.686, 10.639], [-4.736, 4.42, 10.642], [-7.693, 2.664, 11.964], [-5.109, 1.855, 12.587], [-0.593, 2.643, 12.577], [-3.528, 6.164, 12.587], [-5.568, 4.438, 13.225], [-2.596, 0.951, 13.235], [-1.063, 5.271, 13.233], [-4.611, -0.885, 14.12], [-3.074, 3.552, 14.236], [-7.689, 2.662, 14.455], [-3.645, 6.232, 15.187], [-5.103, 1.721, 15.189], [-6.619, -2.617, 15.164], [-7.172, -0.013, 16.066], [-2.572, 0.897, 16.073], [-5.615, 4.444, 16.064], [-4.605, -0.885, 16.932], [-7.672, 2.659, 17.082], [-3.075, 3.557, 16.935], [-3.584, 6.227, 17.931], [-5.109, 1.763, 17.949], [-6.649, -2.663, 17.884], [-7.193, -0.008, 18.792], [-2.508, 0.879, 18.811], [-5.638, 4.462, 18.792], [-4.588, -0.815, 19.69], [-7.596, 2.608, 19.773], [-3.122, 3.525, 19.673]]}, "structure_relaxed_in_r2scan": {"lattice_angstrom": [[-1.538, 7.993, 0.0], [-6.153, -5.329, 0.0], [-0.402, -1.122, 33.715]], "species": ["Ir", "Ir", "Ir", "Sc", "Sc", "Sc", "Ir", "Ir", "Ir", "Sc", "Si", "Si", "Sc", "Si", "Si", "Si", "C", "C", "C", "C", "C", "C", "C", "Si", "Si", "Si", "Si", "Si", "Si", "Si", "C", "C", "C", "C", "C", "C", "C", "Si", "Si", "Si", "Si", "Si", "Si", "Si", "C", "C", "C", "C", "C", "C", "C", "Si", "Si", "Si", "Si", "Si", "Si", "Si", "C", "C", "C", "C", "C", "C", "C", "Si", "Si", "Si", "Si", "Si", "Si", "Si", "C", "C", "C", "C", "C", "C", "C", "Si", "Si", "Si", "Si", "Si", "Si", "Si", "C", "C", "C", "C", "C", "C", "C", "Si", "Si", "Si", "Si", "Si", "Si", "Si", "C", "C", "C", "C", "C", "C", "C", "Si", "Si", "Si", "Si", "Si", "Si", "Si", "C", "C", "C", "C", "C", "C", "C", "Si", "Si", "Si", "Si", "Si", "Si", "Si", "Ir", "Sc", "Sc", "Sc", "Ir", "Ir", "Ir", "Sc", "Sc", "Sc", "Ir", "Ir", "Ir", "Sc", "Sc", "Sc", "Ir", "Ir", "Ir", "Sc", "Sc", "Sc", "Ir", "Ir", "Ir", "Sc", "Sc", "Sc"], "cartesian_positions_angstrom": [[-6.2, -1.537, -13.263], [-4.577, 2.849, -13.05], [-1.609, -0.67, -13.1], [-1.85, 2.036, -12.212], [-3.776, -2.252, -12.272], [-6.788, 0.881, -12.251], [-2.901, 4.683, -11.335], [-4.062, 0.47, -11.302], [-6.651, 3.406, -11.121], [-1.576, -0.714, -10.262], [-4.949, 4.703, -9.838], [-6.081, 1.526, -9.766], [-3.372, 2.449, -9.79], [-1.198, 4.49, -9.764], [-6.344, -3.233, -9.701], [-4.718, -1.087, -9.69], [-1.542, -0.875, -7.949], [-4.636, 4.42, -7.944], [-6.12, 1.742, -7.877], [-1.524, 4.438, -7.876], [-6.172, -3.52, -7.836], [-4.61, -0.902, -7.823], [-3.074, 1.79, -7.758], [-3.079, 5.368, -7.331], [-0.024, -0.012, -7.316], [-3.045, 0.01, -7.278], [-6.145, -0.015, -7.201], [-4.621, -2.675, -7.211], [-4.613, 2.649, -7.202], [-1.56, 2.664, -7.194], [-4.608, -2.671, -5.33], [-6.149, 0.0, -5.323], [-3.074, -0.008, -5.349], [-4.626, 2.674, -5.322], [0.004, -0.001, -5.378], [-1.53, 2.674, -5.311], [-3.079, 5.322, -5.387], [-6.151, -3.559, -4.724], [-1.544, 4.445, -4.721], [-4.602, -0.887, -4.72], [-6.162, 1.783, -4.721], [-1.538, -0.893, -4.746], [-3.075, 1.77, -4.728], [-4.606, 4.446, -4.721], [-6.153, -3.553, -2.831], [-1.538, 4.441, -2.831], [-4.615, -0.888, -2.831], [-6.153, 1.776, -2.831], [-1.538, -0.888, -2.831], [-3.077, 1.776, -2.831], [-4.615, 4.441, -2.831], [-1.538, 0.888, -2.204], [-3.077, 3.553, -2.204], [-6.153, -1.776, -2.204], [-1.538, 6.217, -2.204], [-3.077, -1.776, -2.204], [-4.615, 0.888, -2.204], [-6.153, 3.553, -2.204], [-1.538, 0.888, -0.317], [-3.077, 3.553, -0.317], [-6.153, -1.776, -0.317], [-1.538, 6.217, -0.317], [-3.077, -1.776, -0.317], [-4.615, 0.888, -0.317], [-6.153, 3.553, -0.317], [-4.615, -2.664, 0.314], [-6.153, 0.0, 0.314], [-3.077, 0.0, 0.314], [-4.615, 2.664, 0.314], [0.0, 0.0, 0.314], [-1.538, 2.664, 0.314], [-3.077, 5.329, 0.314], [-4.615, -2.664, 2.206], [-6.153, 0.0, 2.206], [-3.077, 0.0, 2.206], [-4.615, 2.664, 2.206], [0.0, 0.0, 2.206], [-1.538, 2.664, 2.206], [-3.077, 5.329, 2.206], [-1.538, 0.888, 2.831], [-3.077, 3.553, 2.831], [-6.153, -1.776, 2.831], [-1.538, 6.217, 2.831], [-3.077, -1.776, 2.831], [-4.615, 0.888, 2.831], [-6.153, 3.553, 2.831], [-1.541, 0.887, 4.728], [-3.078, 3.554, 4.737], [-6.161, -1.757, 4.718], [-1.536, 6.217, 4.728], [-3.09, -1.79, 4.717], [-4.597, 0.886, 4.718], [-6.154, 3.557, 4.728], [-6.161, -3.524, 5.328], [-1.548, 4.446, 5.371], [-4.616, -0.887, 5.347], [-6.127, 1.77, 5.327], [-1.559, -0.907, 5.327], [-3.07, 1.784, 5.37], [-4.615, 4.434, 5.371], [-6.164, -3.505, 7.201], [-6.112, 1.765, 7.2], [-1.573, -0.916, 7.199], [-4.616, -0.885, 7.237], [-1.554, 4.448, 7.293], [-4.613, 4.43, 7.293], [-3.067, 1.791, 7.29], [-7.693, 2.667, 7.63], [-6.153, -0.007, 7.875], [-3.086, 0.007, 7.873], [-4.609, -2.654, 7.878], [-4.6, 2.659, 7.949], [-1.54, 2.686, 7.95], [-3.095, 5.322, 7.951], [-7.696, 2.666, 9.403], [-4.623, -2.657, 9.777], [-6.153, 0.009, 9.773], [-3.076, 0.003, 9.767], [-4.6, 2.64, 9.942], [-1.524, 2.698, 9.941], [-3.116, 5.33, 9.942], [-1.461, -0.791, 10.213], [-6.28, 1.806, 10.206], [-6.116, -3.67, 10.208], [-4.613, -0.876, 10.503], [-1.504, 4.56, 10.644], [-3.0, 1.692, 10.644], [-4.739, 4.419, 10.648], [-7.696, 2.664, 11.97], [-5.122, 1.847, 12.566], [-0.601, 2.635, 12.556], [-3.535, 6.159, 12.571], [-5.559, 4.418, 13.205], [-2.611, 0.971, 13.192], [-1.106, 5.248, 13.197], [-4.627, -0.889, 14.096], [-3.086, 3.544, 14.251], [-7.695, 2.66, 14.457], [-3.633, 6.238, 15.173], [-5.124, 1.736, 15.174], [-6.641, -2.643, 15.144], [-7.171, -0.02, 16.061], [-2.581, 0.884, 16.068], [-5.621, 4.46, 16.057], [-4.606, -0.887, 16.904], [-7.647, 2.646, 17.08], [-3.072, 3.552, 16.94], [-3.567, 6.226, 17.908], [-5.095, 1.758, 17.934], [-6.636, -2.677, 17.862], [-7.174, -0.016, 18.771], [-2.471, 0.867, 18.803], [-5.621, 4.446, 18.767], [-4.553, -0.814, 19.655], [-7.567, 2.59, 19.776], [-3.092, 3.506, 19.65]]}}], "notes_on_the_results": {"notes": ["the search could add or remove atoms at the chemical potentials given, as if from a reservoir, and the interface energy includes what that gained; had the two crystals been their only source, with pure elements left over, the same cells would give 2.31 J/m², or less if those elements reacted in turn"]}, "run_times": ["structure search with the learned potential PET-MAD, 4 runs (156 to 212 atoms): 796 to 1,102 s each on 16 vCPUs (AMD EPYC).", "r²SCAN relaxation in our DFT code, 4 runs (156 to 212 atoms): 125 to 177 s each on 16 vCPUs (Intel Xeon).", "r²SCAN single point in our DFT code (166 atoms): 741 s on 16 vCPUs (Intel Xeon).", "r²SCAN single point in our DFT code, 3 runs (156 to 212 atoms): 115 to 538 s each on 16 vCPUs (Intel Xeon)."]}